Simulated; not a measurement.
{"material": "amorphous SiO₂/largely crystalline HfO₂ with an oxide layer of 50% C and 50% Ca", "family": "dipole layers between amorphous silica and largely crystalline hafnia", "design": {"dopant": "C", "codopant": "Ca", "share": 50}, "added_cations_1e14_per_cm2": {"C": 3.63, "Ca": 3.63}, "method": "Learned potentials made this structure. NEP89 quenched the two films, and PET-MAD relaxed them, and then, with every mass set to 25 u, melted the middle of the stack at 5000 K, held it at 3200 K for 4.5 ps, cooled it to 1400 K in 9 ps and then to 100 K, and relaxed it. r²SCAN at 500 eV (PAW, Γ point, dipole correction) then relaxed it for up to 12 steps, towards 0.12 eV/Å. Atoms tagged 0 stayed where the potentials put them, and those tagged 2 moved as one body. The undoped stacks' and crystalline oxides' values were calculated beforehand in the DFT code, with the same PAW files. A threshold shift is the vacuum step of a blank, which is the same stack with a layer of HfO₂, less this stack's. In trials with C alone, no chain of bonds joined the silica to the hafnia in 12 of 16 cells. The shift of such a cell is that of two separate faces with the oxide between them, and not of a bonded gate stack. About half of the carbon was free CO₂.", "check_against_measurements": "This method missed its check: for six elements, differences between mean shifts were 0.32 V off, where 0.25 was allowed and predicting no change gives 0.44. That supports a large change's direction, and not its size. The other quantities are unchecked. No measured shift was compared for C. No measured shift was compared for Ca.", "limits": "There is no silicon channel, gate metal or fixed charge, and the layer was put at the interface by hand. The potentials have no explicit long-range electrostatics. PET-MAD's energies favour large dipoles more than r²SCAN's do, so it probably exaggerates differences between layers. The slab's free faces can set its gap. The melt's height is fixed by an assumed volume for each oxide, which the added thickness mostly repeats.", "note": "This is one small glass. Its step scatters from glass to glass by 0.6 to 1.2 V, depending on the layer, so only the mean of many is a prediction. A state's shares are as the DFT code divides it among the atoms, and another division would give other shares.", "zero_of_the_shifts": "The blank only adds HfO₂ to HfO₂, which should shift nothing, yet its vacuum step lies 0.26 ± 0.05 V from that of the stack with no layer, for an unknown cause. So the zero of these shifts is unsure by about that much, and those from the blank were mostly more negative than the measured ones.", "threshold_shift_of_all_cells_V": {"mean": -0.777, "standard_error": 0.092, "cells": 124, "mean_from_the_stack_with_no_layer": -0.517}, "r2SCAN": {"vacuum_step_hafnia_less_silica_eV": -0.619, "slab_gap_eV": 3.563, "highest_filled_state_shares": {"Si": 0.0, "O": 0.95, "Hf": 0.01, "C": 0.02, "Ca": 0.02}, "lowest_empty_state_shares": {"Si": 0.39, "O": 0.59, "Hf": 0.0, "C": 0.01, "Ca": 0.01}, "threshold_shift_V": -0.754, "largest_force_left_eV_per_angstrom": 3.953, "dopants": {"C": {"effective_coordination_number": 2.62, "oxygen_bond_angstrom": 1.244, "share_of_its_oxygens_on_Si": 0.0, "share_of_its_oxygens_on_Hf": 0.36}, "Ca": {"effective_coordination_number": 4.7, "oxygen_bond_angstrom": 2.323, "share_of_its_oxygens_on_Si": 0.19, "share_of_its_oxygens_on_Hf": 0.44}}, "Si_O_Si_bridges": 47, "oxygens_on_one_Si": 2, "O_O_bonds": 0}, "structure_from_the_learned_potentials": {"cell_angstrom": [10.5, 10.5, 29.0], "elements": "Si Si Si O Si O Si O O O O Si Si Si Si O O Si O Si Si O O Si O Si O O Si O O Si O Si O Si Si O Si Si Si O O O O O O O O Si O O O O Si O O O O O O O O O O O O O O O O O O Hf Hf O O O O O O O O O Hf O O O O O O O O Hf O O O Hf O Hf O O Hf O Hf Hf Hf O O O Hf O O Hf Hf O O Hf O O Hf Hf O O O Hf Hf O O Hf Hf O Hf O O O O Hf Hf O O Hf O O O C C Ca O O O O O O Ca O Ca O C O Ca O O C", "tags": "10111100011101110101110110100110100001000111000001010100100100000101011121111211211122212221211122121122112222222211222211212111121121211212122111111111111111111111", "positions_angstrom": [[2.781, 6.154, 11.354], [4.583, 10.281, 5.97], [5.512, 6.057, 10.892], [0.437, 0.825, 10.928], [9.092, 9.145, 13.146], [8.406, 3.944, 9.919], [7.96, 3.932, 8.356], [3.571, 0.845, 5.212], [2.392, 4.998, 7.474], [2.488, 1.93, 12.028], [5.78, 6.854, 9.514], [8.377, 6.413, 11.753], [2.43, 1.911, 5.729], [2.048, 0.738, 11.002], [4.136, 3.603, 9.709], [2.944, 0.728, 9.672], [4.439, 0.126, 7.573], [1.622, 3.398, 12.205], [9.932, 1.533, 7.228], [9.3, 3.716, 11.262], [9.326, 0.868, 11.117], [4.289, 6.602, 11.784], [4.771, 2.489, 8.751], [1.074, 8.66, 11.639], [5.222, 4.484, 10.452], [3.667, 1.329, 8.375], [2.966, 6.271, 9.709], [2.744, 3.464, 5.301], [8.448, 7.494, 6.527], [8.672, 7.61, 12.757], [2.301, 9.735, 11.587], [3.612, 7.319, 6.257], [2.529, 4.768, 12.158], [7.721, 10.218, 5.788], [0.664, 5.128, 5.608], [2.115, 6.365, 8.306], [6.062, 6.389, 7.996], [8.858, 2.256, 11.839], [2.249, 4.91, 5.849], [8.604, 1.15, 8.082], [9.87, 1.815, 5.625], [2.638, 3.49, 9.92], [0.22, 8.576, 10.219], [8.835, 6.782, 10.226], [9.361, 3.34, 5.287], [0.924, 1.578, 5.16], [7.606, 2.42, 7.897], [9.434, 7.773, 7.805], [8.337, 8.736, 5.486], [9.998, 7.419, 9.287], [4.711, 6.505, 7.135], [7.394, 3.892, 17.909], [7.852, 10.403, 7.401], [8.658, 10.14, 11.897], [9.651, 4.77, 6.031], [9.295, 4.494, 7.603], [0.621, 6.336, 8.903], [6.132, 10.405, 5.443], [3.072, 6.178, 5.201], [9.038, 5.0, 12.225], [4.128, 8.732, 5.671], [7.008, 7.414, 7.221], [8.808, 6.131, 5.696], [6.715, 4.896, 7.985], [2.352, 7.602, 7.267], [0.238, 9.106, 12.954], [8.712, 0.802, 5.045], [1.67, 7.182, 11.881], [2.51, 1.845, 7.356], [8.799, 0.831, 9.61], [6.798, 6.119, 11.809], [0.403, 3.624, 11.132], [8.627, 1.703, 23.882], [3.106, 6.95, 19.809], [8.287, 10.478, 19.748], [7.188, 8.737, 20.055], [9.741, 1.683, 20.235], [8.597, 3.454, 21.927], [10.083, 3.464, 18.286], [1.095, 3.127, 13.7], [0.942, 8.689, 23.955], [4.479, 8.624, 20.181], [6.173, 4.942, 16.444], [9.709, 7.041, 18.326], [4.751, 5.191, 22.411], [8.63, 8.695, 23.891], [8.594, 10.442, 21.935], [1.13, 5.143, 16.549], [5.871, 3.444, 22.115], [3.381, 1.696, 23.893], [8.6, 6.953, 21.926], [7.28, 1.828, 19.614], [0.627, 6.947, 22.126], [3.345, 3.418, 19.864], [2.04, 1.931, 19.474], [9.773, 5.222, 20.247], [3.382, 8.686, 23.882], [7.341, 6.944, 23.508], [4.448, 1.656, 20.323], [10.007, 5.199, 22.413], [4.371, 6.793, 18.211], [5.188, 8.804, 16.313], [7.335, 3.449, 23.508], [3.348, 6.925, 21.933], [8.301, 6.969, 19.82], [3.093, 10.492, 19.784], [10.007, 8.694, 22.424], [3.341, 10.448, 21.937], [3.342, 3.435, 21.928], [3.38, 5.182, 23.888], [10.008, 1.697, 22.42], [0.94, 1.697, 23.95], [0.938, 5.197, 23.945], [7.338, 10.446, 23.516], [5.73, 8.682, 18.503], [2.069, 5.03, 19.576], [0.619, 3.447, 22.129], [2.092, 10.442, 23.525], [6.192, 8.692, 23.939], [0.62, 10.444, 22.142], [8.594, 3.467, 19.756], [5.816, 5.258, 18.596], [6.186, 5.195, 23.937], [7.251, 5.143, 20.042], [8.628, 5.203, 23.878], [0.473, 5.397, 18.371], [5.743, 1.583, 18.243], [1.745, 7.164, 18.227], [6.974, 10.258, 18.082], [2.09, 6.938, 23.518], [0.506, 8.717, 18.786], [1.703, 10.281, 18.266], [4.75, 1.696, 22.417], [9.709, 8.713, 20.325], [6.188, 1.702, 23.94], [9.688, 10.351, 18.29], [6.134, 1.801, 16.437], [4.758, 8.69, 22.415], [0.463, 1.482, 18.24], [5.866, 10.446, 22.131], [0.837, 1.788, 16.361], [2.091, 3.443, 23.516], [5.873, 6.941, 22.117], [4.509, 5.251, 20.299], [4.454, 10.461, 18.343], [7.265, 4.291, 16.614], [5.089, 2.532, 14.16], [10.373, 3.642, 15.493], [8.162, 4.096, 15.793], [6.906, 6.992, 18.286], [5.675, 9.515, 12.237], [6.063, 2.2, 13.622], [8.535, 9.647, 14.512], [6.049, 10.053, 10.013], [6.765, 10.418, 15.536], [3.037, 8.58, 15.69], [2.949, 6.463, 16.39], [4.17, 10.41, 15.131], [4.096, 9.276, 15.711], [4.064, 2.866, 14.59], [2.134, 1.202, 14.665], [1.959, 8.699, 20.215], [4.67, 3.464, 18.366], [5.874, 9.788, 11.113]]}, "structure_after_r2SCAN": {"cell_angstrom": [10.5, 10.5, 29.0], "elements": "Si Si Si O Si O Si O O O O Si Si Si Si O O Si O Si Si O O Si O Si O O Si O O Si O Si O Si Si O Si Si Si O O O O O O O O Si O O O O Si O O O O O O O O O O O O O O O O O O Hf Hf O O O O O O O O O Hf O O O O O O O O Hf O O O Hf O Hf O O Hf O Hf Hf Hf O O O Hf O O Hf Hf O O Hf O O Hf Hf O O O Hf Hf O O Hf Hf O Hf O O O O Hf Hf O O Hf O O O C C Ca O O O O O O Ca O Ca O C O Ca O O C", "tags": "10111100011101110101110110100110100001000111000001010100100100000101011121111211211122212221211122121122112222222211222211212111121121211212122111111111111111111111", "positions_angstrom": [[2.849, 6.242, 11.317], [4.583, 10.281, 5.97], [5.567, 6.083, 10.909], [0.458, 0.778, 10.871], [9.113, 9.156, 13.156], [8.345, 3.962, 9.92], [7.96, 3.932, 8.356], [3.571, 0.845, 5.212], [2.392, 4.998, 7.474], [2.5, 1.9, 11.946], [5.816, 6.858, 9.515], [8.418, 6.42, 11.758], [2.43, 1.911, 5.729], [2.072, 0.692, 10.977], [4.221, 3.524, 9.838], [2.921, 0.687, 9.621], [4.439, 0.126, 7.573], [1.725, 3.45, 11.778], [9.932, 1.533, 7.228], [9.384, 3.731, 11.148], [9.362, 0.868, 11.094], [4.346, 6.704, 11.751], [4.771, 2.489, 8.751], [1.09, 8.661, 11.632], [5.256, 4.511, 10.478], [3.667, 1.329, 8.375], [2.998, 6.326, 9.675], [2.744, 3.464, 5.301], [8.448, 7.494, 6.527], [8.72, 7.604, 12.772], [2.334, 9.696, 11.544], [3.612, 7.319, 6.257], [2.614, 4.83, 12.013], [7.721, 10.218, 5.788], [0.664, 5.128, 5.608], [2.115, 6.365, 8.306], [6.062, 6.389, 7.996], [8.965, 2.29, 11.788], [2.249, 4.91, 5.849], [8.604, 1.15, 8.082], [9.87, 1.815, 5.625], [2.707, 3.412, 10.074], [0.233, 8.554, 10.219], [8.842, 6.781, 10.221], [9.361, 3.34, 5.287], [0.924, 1.578, 5.16], [7.606, 2.42, 7.897], [9.434, 7.773, 7.805], [8.337, 8.736, 5.486], [10.004, 7.41, 9.282], [4.711, 6.505, 7.135], [6.917, 4.234, 17.176], [7.852, 10.403, 7.401], [8.689, 10.163, 11.907], [9.651, 4.77, 6.031], [9.295, 4.494, 7.603], [0.625, 6.326, 8.9], [6.132, 10.405, 5.443], [3.072, 6.178, 5.201], [9.114, 4.99, 12.173], [4.128, 8.732, 5.671], [7.008, 7.414, 7.221], [8.808, 6.131, 5.696], [6.715, 4.896, 7.985], [2.352, 7.602, 7.267], [0.252, 9.099, 12.941], [8.712, 0.802, 5.045], [1.713, 7.201, 11.915], [2.51, 1.845, 7.356], [8.762, 0.806, 9.611], [6.845, 6.134, 11.824], [0.414, 3.699, 10.752], [8.133, 2.073, 23.122], [2.609, 7.309, 19.037], [7.816, 10.848, 19.02], [6.72, 9.115, 19.297], [9.222, 2.044, 19.504], [8.103, 3.824, 21.168], [9.598, 3.833, 17.618], [0.989, 3.307, 13.196], [0.448, 9.059, 23.196], [3.987, 9.004, 19.417], [5.744, 5.339, 15.704], [9.228, 7.394, 17.569], [4.257, 5.561, 21.652], [8.136, 9.065, 23.132], [8.1, 10.812, 21.176], [0.649, 5.452, 15.799], [5.377, 3.815, 21.356], [2.887, 2.066, 23.134], [8.106, 7.323, 21.167], [6.754, 2.203, 18.908], [0.133, 7.318, 21.367], [2.851, 3.793, 19.122], [1.562, 2.279, 18.774], [9.272, 5.608, 19.505], [2.888, 9.056, 23.122], [6.847, 7.314, 22.748], [3.994, 2.015, 19.532], [9.513, 5.569, 21.654], [3.903, 7.151, 17.473], [4.991, 9.094, 15.644], [6.841, 3.819, 22.748], [2.854, 7.295, 21.174], [7.838, 7.332, 19.07], [2.596, 10.843, 19.013], [9.513, 9.064, 21.665], [2.847, 10.818, 21.178], [2.848, 3.806, 21.168], [2.886, 5.552, 23.128], [9.514, 2.067, 21.66], [0.446, 2.067, 23.191], [0.444, 5.567, 23.186], [6.844, 10.816, 22.756], [5.275, 9.033, 17.768], [1.578, 5.386, 18.812], [0.125, 3.817, 21.37], [1.598, 10.813, 22.766], [5.698, 9.062, 23.18], [0.126, 10.814, 21.382], [8.096, 3.857, 19.023], [5.346, 5.628, 17.849], [5.692, 5.566, 23.178], [6.753, 5.51, 19.304], [8.134, 5.573, 23.119], [-0.021, 5.747, 17.595], [5.219, 1.939, 17.602], [1.265, 7.509, 17.45], [6.486, 10.706, 17.35], [1.596, 7.309, 22.759], [0.013, 9.077, 17.984], [1.22, 10.656, 17.487], [4.256, 2.066, 21.658], [9.236, 9.082, 19.558], [5.694, 2.072, 23.181], [9.19, 10.724, 17.556], [5.529, 2.233, 15.661], [4.264, 9.06, 21.656], [-0.043, 1.862, 17.548], [5.372, 10.816, 21.372], [0.299, 2.17, 15.702], [1.597, 3.813, 22.757], [5.379, 7.311, 21.358], [4.011, 5.61, 19.546], [3.962, 10.834, 17.553], [6.848, 4.716, 15.895], [5.026, 2.49, 14.405], [9.979, 3.96, 14.617], [7.798, 4.599, 15.126], [6.44, 7.352, 17.556], [5.892, 9.752, 12.602], [5.682, 2.158, 13.379], [8.593, 9.688, 14.518], [5.671, 10.562, 10.455], [6.628, 10.762, 14.903], [2.817, 8.812, 15.139], [2.491, 6.697, 15.632], [3.921, 10.588, 14.419], [3.871, 9.506, 15.056], [3.876, 2.852, 14.626], [2.015, 1.581, 14.404], [1.464, 9.063, 19.425], [4.22, 3.821, 17.648], [5.793, 10.156, 11.519]]}, "run_times": ["melt and quench of 2 cells with the learned potential PET-MAD, 64 runs (164 atoms): 2,156 to 4,932 s each on 4 vCPUs (AMD EPYC, Intel Xeon).", "r²SCAN relaxation, 125 runs (164 atoms): 141 to 1,114 s each on 16 vCPUs (AMD EPYC, Intel Xeon).", "HSE06 single point, 4 runs (164 atoms): 451 to 696 s each on 16 vCPUs (AMD EPYC)."]}